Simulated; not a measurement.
{"step": "Ti(NH2)CpCl3* → TiCpCl3* + NH2*", "abbreviations": {"Cp": "cyclopentadienyl, C5H5"}, "face": "TiN(100)", "about": "Part of a network of reactions for the thermal atomic layer deposition of TiN on itself. The slab was cut from the crystal at rev-vdW-DF2's lattice (a = 4.230 Å), and is 6.4 Å thick, with its lowest 50% of atoms held and N and Ti outermost. In rev-vdW-DF2 it had the lowest surface energy of 6 endings with the film's own formula, of 6 low-index faces that aren't polar, each in its smallest cell. In rev-vdW-DF2's tests of this slab with Cl, CO and an adatom, a finer k-mesh than the energies' moved an energy of adsorption by up to 0.03 eV (1.4%), a wider cell (where the site was the same) by 0.010 eV (0.5%), and more held layers by 0.12 eV (6.2%), where the percentages are of those energies' mean size. Its low work function can bring the program's warning of density in the vacuum, but 7.5 Å more vacuum moved the energies of NH₃, NH₂ and Br by under 0.001 eV (0.1% of their binding). Vibrations are taken on a rigid slab, so by the reduced mass the stretch of a bond to one of its N, other than H's, can be a quarter or more too low.", "method": "Plane-wave PAW DFT in our DFT code. rev-vdW-DF2 made the structures and vibrations, from starts that learned potentials proposed, and r²SCAN+rVV10, optB88-vdW and RPBE are single points on those structures. optB88-vdW is close kin to rev-vdW-DF2, so their agreement shows little, and RPBE has no dispersion, so it binds large fragments too weakly. A star marks what is adsorbed. Each fragment is alone in its cell on a clean face, where a film that grows is crowded and rough. Energies are electronic, with no zero-point energy unless they say so. The slab is Ti60N60, with its lowest 60 atoms held, in a cell of 1.34 nm² by 25 Å, with a dipole correction. Its k-mesh is 2×2 shifted for structures and 2×2 shifted for energies, which are extrapolated from a Gaussian smearing of 0.2 eV. Each energy had a search for lower electronic states. rev-vdW-DF2's also tested for a magnet, and the other methods have spin only where it found one. Wavenumbers are with the slab held still, so by the reduced mass the stretch of a bond to one of its atoms is too low, by up to about half where that atom is much the lighter. Reactants and products are each at their lowest found, and apart, from runs that aren't among those timed here. For a metal complex that any cycle doses, a whole silane, H2, O2, O3 and N2O, that is only among the forms in which it lands from the gas. Atoms count as bonded within 1.22 times the sum of their covalent radii plus 0.1 Å, and hollows of different stacking aren't told apart.", "search": "The learned potential PET-MAD began 18 scans and 40 guesses with the bonds half made, and refined the lowest, which it also tried at 24 other places. Another learned potential climbed from 32 copies of the lowest tops. DFT tried 3 of the lowest paths, and a lower one may exist. Moves between sites and conformers are taken to be faster than the step. One calculator jumped between all these structures, which is the likely cause of any warning on its trajectory's energy.", "known_errors": ["Against 15 barriers of small molecules on Ru, Rh, Ir and NiAl, derived from measurements (three are those of functionals that match molecular beams, one of them RPBE), the mean absolute error was 0.41 eV (46% of the mean size) in rev-vdW-DF2, 0.50 (55%) in r²SCAN+rVV10, 0.35 (39%) in optB88-vdW and 0.16 (18%) in RPBE. On average rev-vdW-DF2 put the 7 from the gas 0.56 eV (77%) too low, the 5 splittings on the surface 0.29 eV (31%) too low and the 3 recombinations 0.28 eV (22%) too high. In rev-vdW-DF2, 29 differences between them of over 0.2 eV (0.87 on average) were 58% off, and 86% had the right sign. So rev-vdW-DF2 missed our pass mark (0.2 eV and 25%, with differences under 50% off and 85% right in sign). RPBE met it. Trends between faces are barely tested. No measured case had a halogen, a precursor or a large ligand, or was on Mo or a silicide.", "In all 26 whole reactions that were checked against tabulated enthalpies (of metal halides, carbonyls and RuO₄), all four methods put the way from the gaseous precursor to the film too far uphill, by a mean 1.6 to 1.9 eV a molecule (47% to 57% of the mean size). Their spread doesn't show this error, and how it's shared among the steps is unknown.", "A random 162 steps were searched again on PET-MAD alone, about three times as hard and from another seed. In rev-vdW-DF2 its top was over 0.1 eV lower (about 14% of a typical barrier) in 24, and that much higher in 11. Only 10 of the lower ones were converged saddles that lead to the products, and those were at most 0.5 eV lower.", "As a test of the program alone, VASP made r²SCAN+rVV10 single points on the same structures for 1099 steps of smaller fragments without spin. Its barriers differed from our DFT code's by a mean 0.004 eV (0.6% of their mean size), and by at most 0.03."], "outcome": "The top is a saddle that was converged on DFT's forces, with a negative curvature along its mode. DFT relaxations from its two sides gave the structures before and after it. Those could stop at 0.05 eV/Å, so either may be a shelf and no true minimum.", "top_above_the_reactants_eV": {"rev-vdW-DF2": 1.38, "r²SCAN+rVV10": 1.4, "optB88-vdW": 1.37, "RPBE": 1.31, "range": "0.09 eV, 7% of their mean size (0.03 eV without RPBE)"}, "reaction_energy_eV": {"rev-vdW-DF2": 1.24, "r²SCAN+rVV10": 1.26, "optB88-vdW": 1.21, "RPBE": 0.71, "range": "0.55 eV, 50% of their mean size (0.05 eV without RPBE)", "signs": "agree"}, "rates": {"about": "By transition-state theory, at kT/h over the highest in free energy of the top and the two sides, with no tunnelling, diffusion or count of equivalent paths. Where two fragments meet, a constant is per site, and is to be multiplied by both coverages. The adsorbate's atoms vibrate harmonically on a rigid slab, with imaginary modes and those under 50 cm⁻¹ raised to that, which understates the entropy of what is loosely bound.", "°C": [200, 300, 400], "forward": {"rev-vdW-DF2_zero_point_change_to_the_top_eV": -0.04, "rev-vdW-DF2_prefactor_over_the_top_at_300_°C_per_s": "1.7e+13", "log10_rate_constant_per_s": {"rev-vdW-DF2": [-1.1, 1.4, 3.2], "r²SCAN+rVV10": [-1.3, 1.3, 3.1], "optB88-vdW": [-1.0, 1.5, 3.3], "RPBE": [-0.3, 2.1, 3.8], "range": [1.0, 0.8, 0.7], "range_without_RPBE": [0.3, 0.2, 0.2]}}, "backward": {"rev-vdW-DF2_zero_point_change_to_the_top_eV": 0.05, "rev-vdW-DF2_prefactor_over_the_top_at_300_°C_per_s": "2.1e+11", "log10_rate_constant_per_s": {"rev-vdW-DF2": [9.3, 9.6, 9.8], "r²SCAN+rVV10": [9.4, 9.6, 9.8], "optB88-vdW": [9.1, 9.5, 9.7], "RPBE": [4.5, 5.6, 6.4], "range": [4.9, 4.0, 3.4], "range_without_RPBE": [0.3, 0.1, 0.1]}}}, "in_rev-vdW-DF2": {"apart": {"Ti(NH2)CpCl3*": "Cl to 1 Ti (×3); N to 1 Ti", "TiCpCl3*": "Cl to 1 Ti (×3)", "NH2*": "N to 1 Ti"}, "along_the_path": {"before": {"eV_against_the_top_on_the_structures_mesh": -1.39, "parting_Ti1–N15_Å": 2.12, "bonded": "Cl to 1 Ti (×3); N to 1 Ti"}, "top": {"eV_against_the_top_on_the_structures_mesh": 0.0, "parting_Ti1–N15_Å": 3.36, "bonded": "Cl to 1 Ti (×3); N to 2 Ti"}, "after": {"eV_against_the_top_on_the_structures_mesh": -0.08, "parting_Ti1–N15_Å": 4.14, "bonded": "Cl to 1 Ti (×3); N to 2 Ti"}}, "at_the_top": {"bonds_to_the_slab_Å": {"Cl12–Ti(s)": [2.52], "Cl13–Ti(s)": [2.57], "Cl14–Ti(s)": [2.5], "N15–Ti(s)": [2.15, 2.54]}, "own_bonds_Å": {"Ti1–C2": 2.39, "Ti1–C4": 2.35, "C2–C4": 1.42, "Ti1–C6": 2.32, "C4–C6": 1.42, "Ti1–C8": 2.32, "C6–C8": 1.42, "Ti1–C10": 2.37, "C2–C10": 1.41, "C8–C10": 1.42, "Ti1–Cl12": 2.44, "Ti1–Cl13": 2.42, "Ti1–Cl14": 2.44}, "bader_charge_e": -1.37, "bader_charges_e": {"Ti1": 1.64, "C2": -0.12, "C4": -0.13, "C6": -0.15, "C8": -0.15, "C10": -0.12, "Cl12": -0.69, "Cl13": -0.68, "Cl14": -0.69, "N15": -1.23}, "work_function_eV": {"clean": 3.18, "with_it": 3.51}, "d_band_centre_of_the_bonded_atoms_when_clean_eV": 0.79, "moment_of_the_cell_μB": 1.07, "largest_move_of_a_slab_atom_Å": 0.19, "wavenumbers_cm-1": "134i 44 50 54 66 79 89 115 134 142 186 200 233 247 251 253 258 317 336 359 385 562 583 592 595 704 782 800 813 823 830 875 903 1004 1011 1054 1060 1126 1251 1357 1367 1425 1432 1464 3135 3143 3150 3159 3167 3337 3445", "structure_Å": "Ti1 0.00 0.00 3.17; C2 0.53 0.70 5.38; H3 1.16 1.58 5.53; C4 -0.88 0.71 5.23; H5 -1.52 1.59 5.25; C6 -1.30 -0.63 4.98; H7 -2.32 -0.95 4.80; C8 -0.14 -1.45 4.97; H9 -0.12 -2.52 4.78; C10 0.98 -0.63 5.23; H11 2.02 -0.95 5.25; Cl12 -2.03 1.15 2.43; Cl13 1.26 1.96 2.53; Cl14 1.88 -1.38 2.45; N15 -2.22 -2.16 1.84; H16 -2.55 -1.36 2.39; H17 -2.07 -2.96 2.46; Ti(s) -1.79 1.04 -0.07; Ti(s) 1.13 1.74 -0.03; Ti(s) 1.84 -1.18 -0.04; Ti(s) -3.87 -2.60 -0.03; Ti(s) -1.10 -1.90 0.03"}}, "notes": ["TiCpCl3* is taken as it lands from the gas, with no full bond from its Ti to the slab. A form with one may be much lower, and may be the one in which it lands on another face.", "Whatever has over nine atoms other than H is in a wider cell than the rest. Each energy is taken against its own cell's clean slab."], "run_times": ["a search for a fragment's poses with the learned potential PET-MAD (137 atoms): 765 s on 16 vCPUs (Intel Xeon).", "a search for a step's saddles with the learned potential PET-MAD (137 atoms): 1,108 s on 16 vCPUs (AMD EPYC).", "rev-vdW-DF2 search for a saddle and its ends in our DFT code, with the learned potential PET-MAD choosing the steps, 2 runs (137 atoms): 1,771 to 2,713 s each on 16 vCPUs (AMD EPYC).", "rev-vdW-DF2 relaxation of a slab in our DFT code (120 atoms): 53 s on 16 vCPUs (AMD EPYC).", "rev-vdW-DF2 single point on a slab in our DFT code, with a search for lower electronic states, 3 runs (120 to 137 atoms): 85 to 949 s each on 16 vCPUs (AMD EPYC, Intel Xeon).", "r²SCAN+rVV10 single point on a slab in our DFT code, with a search for lower electronic states, 2 runs (120 to 137 atoms): 297 to 547 s each on 16 vCPUs (AMD EPYC, Intel Xeon).", "optB88-vdW single point on a slab in our DFT code, with a search for lower electronic states, 2 runs (120 to 137 atoms): 63 to 773 s each on 16 vCPUs (AMD EPYC).", "RPBE single point on a slab in our DFT code, with a search for lower electronic states, 2 runs (120 to 137 atoms): 45 to 337 s each on 16 vCPUs (AMD EPYC, Intel Xeon).", "searches for saddles and their ends with a learned potential, and not DFT (137 atoms): 41 s on one shared H100.", "rev-vdW-DF2 force constants of an adsorbate by finite differences in our DFT code, 3 runs (137 atoms): 1,108 to 2,900 s each on 16 vCPUs (AMD EPYC, Intel Xeon)."]}